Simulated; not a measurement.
{"formula": "TaMnFeGe", "space_group": "F-43m", "property": "spin–orbit splittings at the band edges", "method": {"name": "r²SCAN with spin–orbit coupling", "program": "dft", "known_error": "In our tests on 11 semiconductors with no atom heavier than tellurium, r²SCAN's split-off energies were typically 5% under the measured ones (in Carrier and Wei, arXiv:cond-mat/0403409), while its gaps are usually too narrow, and its spin splittings have had only one test against measurement (Sakano et al., arXiv:1205.3005)."}, "notes": ["The bands, and so the gap, were made self-consistent with spin–orbit coupling, with no atom moved.", "The remaining notes are on the crystal's structure and ground state.", "r²SCAN puts the magnetic metals Cr, Fe and Co too low in energy beside many of their compounds, so one that has been made can seem unstable, most of all where that element is among its competing phases.", "In an intermetallic compound, boride, carbide or silicide of a transition metal, the gap in r²SCAN can be too wide as well as too narrow."], "values": {"r²SCAN_gap_without_the_coupling_eV": 0.59, "r²SCAN_gap_with_the_coupling_eV": 0.52, "valence_top_at": "Γ", "conduction_bottom_at": "X", "valence_split_off_energy_eV": 0.063, "valence_spin_splitting_meV": 0, "valence_spin_splitting_coefficient_α_eV_Å": "under 0.05", "conduction_spin_splitting_meV": 0, "conduction_spin_splitting_coefficient_α_eV_Å": "under 0.05"}, "structure": {"cell": {"a": 5.872}, "sites": [["Ta", "4a", 0, 0, 0], ["Mn", "4c", 0.25, 0.25, 0.25], ["Fe", "4d", 0.75, 0.75, 0.75], ["Ge", "4b", 0.5, 0.5, 0.5]], "relaxed_in": "r²SCAN", "starting_structure": "a calculated one from the Open Quantum Materials Database"}, "ground_state": {"method": "r²SCAN", "program": "dft", "energy_above_hull_meV_per_atom": 171, "magnetic_order": "none"}, "notes_on_the_results": {"notes": ["Without the coupling, the valence edge at Γ is a threefold level. With it, the edge there is twofold, counting spins, and a fourfold level lies 63 meV lower, which is the split-off energy. The coupling has the reverse of its sign in p orbitals, so papers often give this energy a minus sign.", "Without the coupling, the conduction edge at X has three levels within 220 meV. With it, the second pair of levels there lies 238 meV higher than the first, and the third 250 meV higher. The closest fit to one threefold level has a split-off energy of under 1 meV. That doesn't count as a value, since the fit misses one of the levels by 24 meV.", "Spins at the valence edge: the band's two branches lie within 1 meV of each other. Near Γ they have no splitting that is linear in k, or one with a coefficient under 0.05 eV Å.", "Spins at the conduction edge: the band's two branches lie within 1 meV of each other. Near X they have no splitting that is linear in k, or one with a coefficient under 0.05 eV Å. The fit gives about 0.047, which is too small to be resolved here."]}, "run_times": {"this_property": ["r²SCAN+SOC single point with band energies (4 atoms, 7×7×7 k-mesh, with a search for the band edges over many further k-points): 13 s on 4 vCPUs (AMD EPYC)."]}}